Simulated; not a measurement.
{"subject": "Diffusion of one Ti adatom on bare monoclinic ZrO₂(-111)", "series": ["Adatoms on bare monoclinic ZrO₂(-111), in which the adatom changes", "Ti adatoms on bare faces of compounds and semiconductors, in which the substrate changes"], "substrate": "The cell has Zr₃₆O₇₂ and one adatom, in 11.97 × 12.18 Å at 114°, and is 24.3 Å high. The slab was cut from the bulk crystal, with 3 trilayers, of which the lowest is held. Its back is bare. Its lattice constants are r²SCAN+rVV10's. The clean slab was relaxed in each semilocal method, also from one random shake, which found nothing lower by over 0.02 eV.", "method": {"r²SCAN+rVV10": "Plane-wave PAW in the DFT code, with a cutoff of 570 eV (the middle of a smooth one), 2 × 2 k-points centred on Γ, Gaussian smearing of 0.01 eV extrapolated to zero, and a dipole correction. Spin is collinear, with a free moment. Each site and saddle is converged to 0.03 eV/Å on DFT's own forces, and each saddle's DFT curvature along its path is negative or nearly zero, unless a doubt says otherwise. Forces had an SCF tolerance of 1e-6 eV an atom, which is looser than the default. Each energy had the default, and the program's search for lower electronic states.", "rev-vdW-DF2": "Converged in the same way in the same cell, with a cutoff of 510 eV. Its points began at r²SCAN+rVV10's, and it had no search of its own for other sites or paths.", "PBEsol": "Converged in the same way in the same cell, with a cutoff of 510 eV. Its points began at r²SCAN+rVV10's, and it had no search of its own for other sites or paths.", "HSE06+D3(BJ)": "Single points on r²SCAN+rVV10's structures, at 510 eV, with the search for lower electronic states. D3 has its published weights, under which its coefficients can jump along a path, so the barriers are HSE06's without it. Only each route's highest saddle was repeated.", "search": "The learned potential PET-MAD-S v1.6.0, corrected to this case's 261 r²SCAN+rVV10 points, proposed the structures. From 30 unlike places it found 18 sites and traced 29 paths between sites. Exchange with the surface's atoms isn't covered. Every energy here is DFT's, but which sites a saddle joins, and the stability of each point in other directions, rest on that corrected potential. Routes that stop at a minimum beneath the surface weren't sought.", "left_out": "The energies have no zero-point or thermal part, and no spin–orbit coupling. The cell is neutral, and the surface has no defects but those named."}, "known_errors": ["Against 87 measured barriers on flat faces, mostly of metals, r²SCAN+rVV10's median error is 26% (0.08 eV), more often too high than too low, which misses our mark of 20%. Between cases that share an adatom or a substrate and differ by over 0.1 eV, it has the right order in 169 of 186 pairs, with a mean error of 47% of the mean difference. The measurements have errors too, and those of different laboratories sometimes differ severalfold. Only 9 of them aren't on metals (Ge(001), Si(001), TiO2(110), graphene), and there the median error is 31% (0.09 eV), or 26% in PBEsol.", "Against 26 measured adsorption energies of metal atoms, nearly all on metals, r²SCAN+rVV10's median error is 26% (0.53 eV; always guessing the measured median gives 15%), and it binds too strongly in 21. That misses our mark of 10%.", "A harder search from other starts, begun on another potential, was made for 19 random cases of this sort (4 slower ones, on the less symmetric faces above all, had not ended, and may do worse). It changed 1 of 18 barriers by over 0.03 eV (+0.12 eV), and 3 more had a value in only one of the searches. Rearranged structures are only met by chance, and it met one over 0.1 eV below the usual search's lowest in 4 of those cases. In one its lowest site was 0.1 eV (3%) lower.", "Thicker or wider slabs of this sort weren't tried with an adatom."], "meanings": "An adsorption energy is from the clean slab and the free atom, and is negative where the atom binds. A barrier for hopping is the highest saddle on the lowest route that was found from the adatom's lowest site to a copy of it, less that site's energy. A structure counts as rearranged, and not as a site, if an atom of the slab has left its place, or if the adatom lies over 2 Å below where it would touch the slab from above (by covalent radii).", "energies_eV": {"barrier for hopping, in the easiest direction": {"r²SCAN+rVV10": 1.287, "rev-vdW-DF2": 1.283, "PBEsol": 1.489, "HSE06": 1.084}, "barrier for hopping, in any other direction": {"r²SCAN+rVV10": 1.59, "rev-vdW-DF2": 1.727, "PBEsol": 1.934, "HSE06": 1.526}, "adsorption energy": {"r²SCAN+rVV10": -3.175, "rev-vdW-DF2": -3.595, "PBEsol": -3.999, "HSE06+D3(BJ)": -3.125}}, "agreement_between_methods": ["The barrier for hopping spans 0.405 eV among these 4 methods, or 31% of their mean size.", "The adsorption energy spans 0.874 eV among these 4 methods, or 25% of their mean size.", "They agree on the sign of each energy that more than one of them gives."], "rates_per_second": {"about": "At 25, 100, 250 and 400 °C, for crossing one copy of that saddle from the site that its barrier counts from, by transition-state theory with no tunnelling or recrossing. Every method takes r²SCAN+rVV10's prefactors, which treat the adatom alone, on a held slab, as a quantum harmonic oscillator. The prefactors haven't been checked against measurements, and an error of 0.1 eV in a barrier changes a rate 49-fold at 25 °C and 5.6-fold at 400 °C.", "hopping, in the easiest direction": {"prefactor": "1.6e13, 1.5e13, 1.5e13, 1.4e13 (from vibrations of 6.2, 8.0 and 9.0 THz at the site, and 4.2 and 7.7 THz across the saddle)", "r²SCAN+rVV10": "2.8e-9, 6.2e-5, 5.8e0, 3.3e3", "rev-vdW-DF2": "3.2e-9, 7.1e-5, 6.3e0, 3.5e3", "PBEsol": "1.1e-12, 1.2e-7, 6.6e-2, 1.0e2", "HSE06": "7.5e-6, 3.4e-2, 5.2e2, 1.1e5", "fastest_over_slowest": "7.0e6, 3.0e5, 8.0e3, 1.1e3"}, "hopping, in any other direction": {"prefactor": "1.6e13, 1.5e13, 1.5e13, 1.5e13 (from vibrations of 6.2, 8.0 and 9.0 THz at the site, and 4.0 and 7.9 THz across the saddle)", "r²SCAN+rVV10": "2.1e-14, 5.2e-9, 7.2e-3, 1.8e1", "rev-vdW-DF2": "1.0e-16, 7.3e-11, 3.4e-4, 1.7e0", "PBEsol": "3.3e-20, 1.2e-13, 3.5e-6, 4.9e-2", "HSE06": "2.6e-13, 3.8e-8, 3.0e-2, 5.5e1", "fastest_over_slowest": "7.9e6, 3.2e5, 8.5e3, 1.1e3"}}, "routes_in_r²SCAN+rVV10": {"barrier for hopping, in the easiest direction": "On the corrected potential the route has 7 moves, of 2.7, 0.6, 0.8, 1.4, 1.0, 1.2 and 1.6 Å, and advances by (-6.3, -3.7) Å.", "barrier for hopping, in any other direction": "On the corrected potential the route has 6 moves, of 0.5, 0.7, 1.9, 1.7, 3.6 and 1.6 Å, and advances by (0.7, 7.4) Å."}, "sites_and_saddles_in_r²SCAN+rVV10": {"lowest site": {"nearest_neighbours_A": "1 O at 1.92, 1 O at 1.99, 1 O at 2.27, 1 Zr at 2.73, 1 Zr at 2.79", "height_over_the_clean_slab's_outermost_atom_A": 0.45, "most_displaced_atom_of_the_slab": "O, by 1.19 Å, with its neighbours 1 Ti at 1.92, 1 Zr at 2.15, 1 Zr at 2.22 Å", "adatom's_Bader_charge_e": 1.01, "adatom's_Hirshfeld_moment_muB": 1.42, "cell's_moment_muB": 2.0, "highest_filled_and_lowest_empty_level_at_the_sampled_k_points_from_the_vacuum_eV": {"r²SCAN+rVV10": [-3.57, -2.8], "HSE06+D3(BJ)": [-3.89, -2.43]}, "atoms_around_the_adatom_A": "Ti 0.00 0.00 0.00; O -1.48 1.20 -0.25; O 1.46 1.29 -0.40; O 1.42 -1.21 -1.30; Zr -0.63 -2.12 -1.61; Zr -0.03 2.41 -1.42; Zr 2.63 0.46 -1.91; O 0.98 1.46 -2.94; Zr -3.00 0.72 -1.70; O -2.59 -1.31 -2.28; O -1.80 2.25 -2.62; O 0.70 -3.70 -1.40; O -1.88 -3.55 -0.82"}, "saddle of the hop in the easiest direction": {"energy_over_the_lowest_site_eV": 1.287, "nearest_neighbours_A": "1 O at 1.90, 1 O at 2.82, 1 Zr at 2.86, 1 O at 2.96, 1 Zr at 2.99", "height_over_the_clean_slab's_outermost_atom_A": 0.88, "most_displaced_atom_of_the_slab": "O, by 0.92 Å, with its neighbours 1 Ti at 1.90, 1 Zr at 2.13, 1 Zr at 2.22 Å", "adatom's_Bader_charge_e": 0.7, "adatom's_Hirshfeld_moment_muB": 1.72, "cell's_moment_muB": 2.0, "highest_filled_and_lowest_empty_level_at_the_sampled_k_points_from_the_vacuum_eV": {"r²SCAN+rVV10": [-3.7, -2.62], "HSE06+D3(BJ)": [-3.84, -2.21]}, "adatom's_rough_share_of_the_motion_along_the_path": 0.72, "atoms_around_the_adatom_A": "Ti 0.00 0.00 0.00; O 0.63 1.58 -0.85; O -0.29 -0.59 -2.74; Zr -0.95 1.45 -2.28; O -2.36 -1.57 -0.85; Zr 1.75 -1.38 -1.99; O 0.44 -2.84 -1.31; O -2.88 0.84 -1.93; Zr -1.42 -2.58 -2.32; Zr 2.19 2.91 -1.71"}, "saddle of the hop in another direction": {"energy_over_the_lowest_site_eV": 1.59, "nearest_neighbours_A": "1 O at 1.96, 1 O at 2.64, 1 Zr at 2.85, 1 Zr at 2.99", "height_over_the_clean_slab's_outermost_atom_A": 0.99, "most_displaced_atom_of_the_slab": "O, by 0.21 Å", "adatom's_Bader_charge_e": 0.51, "adatom's_Hirshfeld_moment_muB": 1.79, "cell's_moment_muB": 2.0, "highest_filled_and_lowest_empty_level_at_the_sampled_k_points_from_the_vacuum_eV": {"r²SCAN+rVV10": [-3.88, -2.62], "HSE06+D3(BJ)": [-4.05, -2.27]}, "adatom's_rough_share_of_the_motion_along_the_path": 0.67, "atoms_around_the_adatom_A": "Ti 0.00 0.00 0.00; O -0.48 -0.80 -1.72; O 0.27 1.51 -2.15; Zr 1.58 -0.28 -2.35; Zr -1.80 1.04 -2.14; O -2.94 -0.59 -1.49; O -0.28 -3.39 -0.98; Zr -1.82 -2.52 -1.89; O 3.48 -0.72 -1.61; O 0.39 4.01 -0.98; O 1.87 -2.29 -2.91; O -2.37 3.06 -1.53"}, "other site 1": {"energy_over_the_lowest_site_eV": 0.2, "nearest_neighbours_A": "1 O at 1.89, 1 O at 1.94, 1 Zr at 2.73, 1 Zr at 2.96", "height_over_the_clean_slab's_outermost_atom_A": 0.72, "most_displaced_atom_of_the_slab": "O, by 0.98 Å, with its neighbours 1 Ti at 1.89, 1 Zr at 2.09, 1 Zr at 2.34 Å", "adatom's_Bader_charge_e": 0.91, "adatom's_Hirshfeld_moment_muB": 1.46, "cell's_moment_muB": 2.0, "highest_filled_and_lowest_empty_level_at_the_sampled_k_points_from_the_vacuum_eV": {"r²SCAN+rVV10": [-3.68, -2.65]}, "atoms_around_the_adatom_A": "Ti 0.00 0.00 0.00; O -1.66 -0.63 -0.64; O 1.62 0.80 -0.69; Zr 0.20 2.07 -1.77; Zr -0.50 -2.30 -1.79; O 1.57 -1.62 -1.99; Zr 2.80 0.02 -2.22; Zr -2.97 0.23 -2.02; O 1.18 1.06 -3.25; O -1.66 1.75 -2.77; O -2.47 -1.75 -2.69; O -0.97 3.80 -1.24; O 1.56 3.60 -1.42"}, "other site 2": {"energy_over_the_lowest_site_eV": 0.416, "nearest_neighbours_A": "1 O at 1.92, 1 O at 2.00, 1 Zr at 2.81, 1 Zr at 2.95, 1 O at 3.07, 1 Zr at 3.16", "height_over_the_clean_slab's_outermost_atom_A": 0.6, "most_displaced_atom_of_the_slab": "O, by 0.26 Å", "adatom's_Bader_charge_e": 0.73, "adatom's_Hirshfeld_moment_muB": 1.34, "cell's_moment_muB": 2.0, "highest_filled_and_lowest_empty_level_at_the_sampled_k_points_from_the_vacuum_eV": {"r²SCAN+rVV10": [-3.67, -2.63]}, "atoms_around_the_adatom_A": "Ti 0.00 0.00 0.00; O 0.09 1.85 -0.51; O -0.12 -0.37 -1.96; Zr 1.36 1.20 -2.15; Zr -2.13 -1.06 -1.73; O -2.64 1.09 -1.12; Zr 1.17 -2.22 -1.92; O -0.80 -2.77 -1.54; O 3.16 1.20 -1.08; Zr -1.43 2.94 -1.54; O 2.38 -0.66 -2.75; O -0.41 2.24 -3.09"}, "other site 3": {"energy_over_the_lowest_site_eV": 1.413, "nearest_neighbours_A": "1 O at 1.86, 1 O at 1.88, 1 Zr at 2.76, 1 Zr at 2.82", "height_over_the_clean_slab's_outermost_atom_A": 0.82, "most_displaced_atom_of_the_slab": "O, by 0.58 Å", "adatom's_Bader_charge_e": 0.91, "adatom's_Hirshfeld_moment_muB": 0.7, "highest_filled_and_lowest_empty_level_at_the_sampled_k_points_from_the_vacuum_eV": {"r²SCAN+rVV10": [-3.21, -2.57]}, "atoms_around_the_adatom_A": "Ti 0.00 0.00 0.00; O -1.48 0.39 -1.06; O 1.34 -0.41 -1.25; Zr -0.22 1.92 -1.97; Zr -0.16 -2.31 -1.62; O 1.86 2.08 -2.08; O 1.40 -3.14 -0.81; Zr 3.02 0.26 -2.23; O -2.03 -1.79 -2.85; Zr -3.24 0.14 -2.24; O -0.16 1.11 -3.94; O -0.87 3.78 -1.31; O -2.32 2.07 -2.79"}}, "clean_surface": {"band_edges_on_a_Γ_centred_2x2_mesh_from_the_vacuum_eV": {"r²SCAN+rVV10": [-6.85, -2.73], "HSE06+D3(BJ)": [-7.54, -2.34]}, "the_same_at_the_k_points_of_the_adatom's_runs,_which_can_miss_the_edges": {"r²SCAN+rVV10": [-6.85, -2.73], "HSE06+D3(BJ)": [-7.54, -2.34]}}, "free_atom": {"moment_muB": {"r²SCAN+rVV10": 4.0, "rev-vdW-DF2": 3.5, "PBEsol": 4.0, "HSE06+D3(BJ)": 2.0}, "note": "Each is that method's lowest state, while the real atom has 2 unpaired electrons (by ASE's table)."}, "run_times": ["r²SCAN+rVV10 relaxation of a clean slab (108 atoms): 218 s on 16 vCPUs (AMD EPYC).", "search for sites and paths on the learned potential PET-MAD-S v1.6.0 (109 atoms): 5,997 s on 16 vCPUs (AMD EPYC).", "r²SCAN+rVV10 single points that steer the search in the DFT code, 24 runs (109 atoms): 445 to 1,987 s each on 16 vCPUs (AMD EPYC, AMD EPYC 9755, Intel Xeon, Intel Xeon 6975P-C).", "search for sites and paths on the learned potential PET-MAD-S v1.6.0, corrected to the DFT points so far, 7 runs (109 atoms): 6,015 to 21,513 s each on 16 vCPUs (AMD EPYC).", "r²SCAN+rVV10 single points that steer the search in the DFT code, 28 runs (109 atoms): 18 to 66 s each on one H100.", "r²SCAN+rVV10 points that settle a minimum, and its search for lower states, in the DFT code, 6 runs (109 atoms): 64 to 137 s each on one H100.", "r²SCAN+rVV10 points that settle a saddle, and its search for lower states, in the DFT code, 16 runs (109 atoms): 76 to 334 s each on one H100.", "r²SCAN+rVV10 single point of a clean slab, with the search for lower states, in the DFT code (108 atoms): 150 s on 16 vCPUs (AMD EPYC).", "r²SCAN+rVV10 states of a free atom in the DFT code (1 atoms): 54 s on 8 vCPUs (AMD EPYC).", "r²SCAN+rVV10 single point of a clean slab, for its band edges, in the DFT code (108 atoms): 8 s on one H200.", "r²SCAN+rVV10 single points for the adatom's vibrations in the DFT code, 3 runs (109 atoms): 33 to 43 s each on one H100.", "rev-vdW-DF2 relaxation of a clean slab, 2 runs (108 atoms): 67 to 206 s each on 16 vCPUs (AMD EPYC).", "rev-vdW-DF2 single point of a clean slab, with the search for lower states, in the DFT code (108 atoms): 173 s on 16 vCPUs (AMD EPYC).", "rev-vdW-DF2 states of a free atom in the DFT code (1 atoms): 124 s on 8 vCPUs (AMD EPYC).", "rev-vdW-DF2 points that settle a minimum, and its search for lower states, in the DFT code, 2 runs (109 atoms): 58 to 62 s each on one H100.", "rev-vdW-DF2 points that settle a saddle, and its search for lower states, in the DFT code, 2 runs (109 atoms): 50 to 71 s each on one H100.", "PBEsol relaxation of a clean slab, 2 runs (108 atoms): 64 to 181 s each on 16 vCPUs (AMD EPYC).", "PBEsol single point of a clean slab, with the search for lower states, in the DFT code (108 atoms): 227 s on 16 vCPUs (Intel Xeon).", "PBEsol states of a free atom in the DFT code (1 atoms): 69 s on 8 vCPUs (AMD EPYC).", "PBEsol points that settle a minimum, and its search for lower states, in the DFT code, 2 runs (109 atoms): 79 to 106 s each on one H100.", "PBEsol points that settle a saddle, and its search for lower states, in the DFT code, 2 runs (109 atoms): 59 to 82 s each on one H100.", "HSE06+D3(BJ) single point of a clean slab, with the search for lower states, in the DFT code (108 atoms): 49 s on one H200.", "HSE06+D3(BJ) states of a free atom in the DFT code (1 atoms): 41 s on 8 vCPUs (AMD EPYC).", "HSE06+D3(BJ) single point of a clean slab, for its band edges, in the DFT code (108 atoms): 12 s on one H200.", "HSE06+D3(BJ) single points, with the search for lower states, in the DFT code (109 atoms): 245 s on one H100."]}